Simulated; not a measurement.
{"reaction": "CoF2 + NH3 → CoF(NH2) + HF", "what": "Exchange of F in cobalt difluoride with NH3, in the gas", "ligands": {"NH2": "amido"}, "about": "Each species is calculated as one uncharged molecule in vacuum, in its lowest form found, whatever its form in a real solid, liquid or vapour. Molecules are chosen to fill series, and some have never been made.", "series": ["Exchange of F in MF2 with NH3, in the gas", "Exchange of X in CoX2 with NH3, in the gas", "Exchange of F in CoF2 with a co-reactant, in the gas"], "method": {"program": "Our DFT code, in Gaussian basis sets, with all electrons and scalar relativity (X2C).", "structures": "Shapes, conformers and spins were searched with the learned potential OrbMol-v2. The lowest few of each spin were then relaxed in PBE0-D3(BJ), which also gave the harmonic vibrations. That used x2c-TZVPPall on C and H, and the energies' basis on other atoms.", "energies": "Single points on those structures, each with a search for lower electronic states, in x2c-TZVPPall (quadruple zeta from K on) with added diffuse functions, and with no counterpoise correction. Open shells are unrestricted, and so is a singlet where that lowers it. Each species has the spin that is lowest in ωB97M-V, which is the main method. ωB97M(2) is a double hybrid. Its second-order term can fail badly for a partly filled d shell, above all in the first row.", "CCSD(T)": "On restricted Hartree–Fock orbitals, in x2c-TZVPPall, plus MP2's change on going to x2c-QZVPPall with added diffuse functions. Hf to Hg instead have cc-pwCVTZ-PP and cc-pwCVQZ-PP, with core potentials. The valence is correlated, with any shells just under it, and the rest is frozen. It isn't extrapolated to a complete basis. Where CCSD(T)'s reference wasn't Hartree–Fock's lowest determinant, both runs of MP2 kept that reference, by maximum overlap. ", "ωB97M-V in PySCF": "A repeat in a second code, PySCF, on the same structures, in def2-TZVPPD, which has core potentials beyond Kr and otherwise no relativity.", "thermal_terms": "An ideal gas at 1 bar, of rigid rotors with PBE0-D3(BJ)'s unscaled harmonic vibrations. The entropy of modes under about 100 cm⁻¹ is damped by Grimme's formula. Only one conformer counts, so entropies and free energies of floppy molecules are rough. All the methods share these terms, and the spin–orbit shift.", "charges_and_bond_orders": "Intrinsic charges and spin populations come from our DFT code's own form of intrinsic atomic orbitals, and bond orders are Wiberg–Mayer indices in similar orbitals.", "spin_orbit_coupling": "Only degenerate radicals' first-order lowering is counted, from their PBE0 orbitals, or for a free atom from our DFT code's built-in PBE atom."}, "check_against_measurements": "This reaction counts as unchecked, as the check had too few cases like it. On 30 measured exchange enthalpies (nearly all the mean, per ligand, of replacing all of a centre's halides, methyls or hydrides with HF or water), ωB97M-V is off by a mean of 5 kJ/mol (11%), and passes the marks that were set beforehand.", "check_of_the_search": "Of 139 random reactions that were searched again, with 2.5 times the effort and other random starts, 0 of 263 species and 2 of 32 saddles came out over 4 kJ/mol lower. The largest fall in a barrier was 41 kJ/mol (13%). The reaction enthalpies moved by a mean of 0.1 kJ/mol (0.04%). That leaves out 1 whose repeat hadn't ended.", "doubts": ["Some of these results are doubtful; see the notes after them."], "products_less_reactants": {"enthalpy_at_298_K_kJ_per_mol": {"ωB97M-V": 63.3, "PBE0-D3(BJ)": 61.7, "r²SCAN-D4": 53.0, "ωB97M(2)": 59.4, "CCSD(T)": 56.4, "ωB97M-V in PySCF": 67.7}, "agreement": "The 6 values agree on its sign. They span 15 kJ/mol, or 23% of ωB97M-V's.", "its_parts_kJ_per_mol": {"ωB97M-V electronic energy": 60.7, "spin–orbit shift": 9.2, "PBE0-D3(BJ) zero-point energy": -7.3, "heating to 298 K": 0.8}, "PBE0-D3(BJ)_entropy_at_298_K_J_per_mol_K": 13, "ωB97M-V_Gibbs_energy_at_1_bar_kJ_per_mol": {"298 K": 59, "500 K": 57, "700 K": 54}, "D3(BJ)_dispersion's_part_of_PBE0's_value_kJ_per_mol": -1.6}, "barrier": {"path": "One step, in the reactant's spin, in which one molecule of the co-reactant binds to the centre, and passes a hydrogen to the leaving ligand's donor atom. No other mechanism was searched, and one may be faster. Any complex of the two reactants isn't calculated here. Where a Lewis acid meets a base such as NH3 or H2O, the barrier from their complex can be higher by 100 kJ/mol or more.", "no_result": "The search ended on a saddle point, at 44 kJ/mol from the separate reactants in ωB97M-V's enthalpy, but there the moving hydrogen is 3.3 Å from the N that it leaves or joins, with almost no bond to it. So that is the top of a whole molecule's turning or parting, and isn't taken as this step's barrier. The transfer itself may have no saddle, or one that was missed."}, "species": [{"species": "CoF2", "name": "cobalt difluoride", "formula": "CoF2", "spin": "quartet", "⟨S²⟩_in_ωB97M-V": 3.765, "spins_tried": ["doublet", "quartet"], "starts_relaxed": {"by the learned potential": 14, "by DFT, until clearly higher": 6}, "in_PBE0-D3(BJ)": {"bonds_to_the_centre": [{"ligand": "F", "count": 2, "distances_Å": {"Co–F": 1.731}, "bond_order": 0.52, "relaxed_force_constant_N_per_m": 408, "ligand's_intrinsic_charge_e": -0.71}], "angles_degrees": {"F–Co–F": [180]}, "centre's_charge_e": {"intrinsic": 1.41, "Bader": 1.41}, "centre's_intrinsic_spin_population": 2.81, "dipole_moment_D": 0.0, "highest_filled_level_eV": -8.89, "orbital_gap_eV": 4.93, "zero_point_energy_kJ_per_mol": 10.2, "entropy_at_298_K_J_per_mol_K": 261, "strongest_harmonic_infrared_bands_[cm⁻¹,km/mol]": [[162, 78], [771, 222]], "atoms_Å": "Co 0.000 0.000 0.000; F 1.620 -0.147 0.593; F -1.619 0.148 -0.594"}}, {"species": "NH3", "name": "ammonia", "formula": "H3N", "smiles": "N", "spin": "singlet"}, {"species": "CoF(NH2)", "name": "amidofluorocobalt", "formula": "H2CoFN", "spin": "quartet", "⟨S²⟩_in_ωB97M-V": 3.766, "spins_tried": ["doublet", "quartet"], "electronic_energies_of_other_low_spins_over_this_one_kJ_per_mol": {"broken-symmetry doublet (a mixture of spins, with ⟨S²⟩ = 1.58 in ωB97M-V)": {"ωB97M-V": 89.9, "PBE0-D3(BJ)": 82.6, "r²SCAN-D4": 62.9, "ωB97M(2)": 73.3}}, "starts_relaxed": {"by the learned potential": 30, "by DFT, until clearly higher": 10}, "in_PBE0-D3(BJ)": {"bonds_to_the_centre": [{"ligand": "F", "count": 1, "distances_Å": {"Co–F": 1.762}, "bond_order": 0.44, "relaxed_force_constant_N_per_m": 355, "ligand's_intrinsic_charge_e": -0.75}, {"ligand": "NH2", "count": 1, "distances_Å": {"Co–N": 1.791}, "bond_order": 0.81, "relaxed_force_constant_N_per_m": 371, "ligand's_intrinsic_charge_e": -0.53}], "angles_degrees": {"F–Co–N": [173]}, "centre's_charge_e": {"intrinsic": 1.28, "Bader": 1.25}, "centre's_intrinsic_spin_population": 2.78, "dipole_moment_D": 3.03, "highest_filled_level_eV": -7.24, "orbital_gap_eV": 4.23, "zero_point_energy_kJ_per_mol": 68.6, "entropy_at_298_K_J_per_mol_K": 293, "strongest_harmonic_infrared_bands_[cm⁻¹,km/mol]": [[402, 145], [608, 97], [742, 182], [1578, 30], [3667, 28]], "atoms_Å": "Co 0.000 0.000 0.000; F -1.362 1.094 -0.229; N 1.265 -1.202 0.404; H 1.360 -2.113 -0.018; H 2.045 -1.042 1.023"}}, {"species": "HF", "name": "hydrogen fluoride", "formula": "HF", "smiles": "F", "spin": "singlet"}], "notes_on_the_results": {"doubts": ["Our DFT code warned of CoF2 in r²SCAN-D4 (unstable start), so that method's value is less sure.", "Our DFT code warned of CoF2 in CCSD(T) (reference not lowest), so that method's value is less sure.", "Our DFT code warned of CoF(NH2) in CCSD(T) (reference not lowest), so that method's value is less sure."]}, "run_times": ["search over shapes, conformers and spins, with the learned potential OrbMol-v2, 4 runs (2 to 5 atoms): 10 to 22 s each on 4 vCPUs (AMD EPYC).", "PBE0-D3(BJ) relaxations and vibrations, in our DFT code, 4 runs (2 to 5 atoms): 4 to 901 s each on 4 vCPUs (AMD EPYC).", "single points in four functionals, with PBE0's charges and bond orders, in our DFT code, 6 runs (2 to 7 atoms): 9 to 107 s each on 4 vCPUs (AMD EPYC).", "CCSD(T) in a triple-zeta basis, and MP2 in a quadruple-zeta one, in our DFT code, 4 runs (2 to 4 atoms): 3 to 115 s each on 4 vCPUs (AMD EPYC).", "CCSD(T) in a triple-zeta basis, and MP2 in a quadruple-zeta one, in our DFT code, 3 runs (5 to 7 atoms): 156 to 506 s each on 8 vCPUs (AMD EPYC, Intel Xeon).", "search for the saddle point, with the learned potential OrbMol-v2 (7 atoms): 65 s on 4 vCPUs (AMD EPYC).", "PBE0-D3(BJ) saddle search and vibrations, in our DFT code (7 atoms): 604 s on 4 vCPUs (AMD EPYC)."]}